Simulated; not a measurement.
{"formula": "Gd3Ni13B2", "space_group": "P6/mmm", "property": "orbital make-up of the electronic states", "method": {"name": "r²SCAN, with Löwdin's projections of the states", "program": "our DFT code", "known_error": "In our tests on 61 crystals, our DFT code and VASP agreed within 0.05 eV on a centre and 1 point on a share nine times in ten, but another choice of orbitals often changes a share by 10 to 60% of itself, and typically moves a centre by 0.1 eV, or by 0.3 for an early metal's d and 0.7 for a metal's p."}, "notes": ["Our DFT code projects the states on free atoms' orbitals, made orthogonal by Löwdin's method, and our own script averages over energy, so counts and shares are approximate.", "A shell's centre is the mean energy of the middle 80% of its filled states, over all its element's atoms, and its marks are the means around their 10% and 90% points. Its count includes its share of the bonds, so a formally empty shell has one too.", "r²SCAN puts Gd's filled 4f states about 3 eV too high, and its empty ones too low.", "Energies are from the Fermi level, and states are counted down to −12 eV, or −17 for Gd 5d and B 2p. A shell may have gaps between its marks, so its centre is a mean and needn't be a level. Weight in a distant band can pull a mark far out, and the centre too.", "Densities of states are of both spins, and are converged to about 5%, except beside narrow peaks and in dips. Those at the Fermi level are averaged over about 0.1 eV, so beside a steep edge they take in its tail.", "The rest of the states lies in shells that aren't named, such as most elements' outer s, or in no orbital, as between the atoms. Most metals' empty p shells aren't projected on, so their neighbours' counts and shares take in part of that weight.", "The d shell of Gd is wide enough to take in part of the neighbours' states, so its weight in the filled states and at the Fermi level can be too high.", "These states are calculated without spin–orbit coupling, which would split Gd 4f.", "The remaining notes are on the crystal's structure and ground state.", "r²SCAN can give a metal moments that are too large, or that the real one lacks, and can choose the wrong order."], "values": {"filled_shells": {"Gd 5d": {"electrons_per_atom": 2.4, "centre_eV": -2.99, "lower_mark_eV": -6.0, "upper_mark_eV": -0.9}, "Gd 4f": {"electrons_per_atom": 7.1, "centre_eV": -4.77, "lower_mark_eV": -4.9, "upper_mark_eV": -4.6}, "Ni 3d": {"electrons_per_atom": 8.8, "centre_eV": -2.08, "lower_mark_eV": -3.8, "upper_mark_eV": -0.7}, "B 2p": {"electrons_per_atom": 2.7, "centre_eV": -4.46, "lower_mark_eV": -6.7, "upper_mark_eV": -1.4}}, "states_at_the_fermi_level_per_eV_per_atom": 0.54, "mean_states_per_eV_per_atom_in_ranges_from_the_fermi_level": {"−1.5 to 0 eV": 1.59, "−0.3 to 0 eV": 0.6, "0 to 0.3 eV": 0.61, "0 to 1.5 eV": 0.53}, "shares_at_the_fermi_level_percent": {"Ni 3d": 73, "Gd 5d": 9, "B 2p": 4, "the rest": 14}, "states_at_the_fermi_level_per_eV_per_atom_of_its_element": {"Gd 5d": 0.28, "Gd 4f": 0.016, "Ni 3d": 0.54, "B 2p": 0.19}}, "structure": {"cell": {"a": 4.931, "c": 10.804}, "sites": [["Gd", "1a", 0, 0, 0], ["Gd", "2e", 0, 0, 0.3275], ["Ni", "3g", 0.5, 0, 0.5], ["Ni", "4h", "1/3", "2/3", 0.3197], ["Ni", "6i", 0.5, 0, 0.1336], ["B", "2c", "1/3", "2/3", 0]], "relaxed_in": "r²SCAN", "starting_structure": "a calculated one from the Open Quantum Materials Database"}, "ground_state": {"method": "r²SCAN", "program": "our DFT code", "energy_above_hull_meV_per_atom": 3, "magnetic_order": "ferrimagnetic"}, "notes_on_the_results": {"notes": ["Within 1.5 eV of the Fermi level the density of states, per eV and atom and averaged over about 0.1 eV, is highest (2.29) at −1.35 eV. Within 1.5 eV of the Fermi level it is lowest (0.36) at +0.90 eV."]}, "run_times": {"this_property": ["Our DFT code, r²SCAN single point with density of states (18 atoms, 256 k-points, 1,350-point k-mesh for the density of states, spin-polarised): 75 s on 16 vCPUs (AMD EPYC)."]}}